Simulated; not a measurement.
{"property": "how strain changes a hop's barrier", "host": "bixbyite Sc2O3", "formula": "Sc2O3", "defect": "an interstitial La", "symbol": "La_i", "method": "Plane-wave PAW DFT, in a supercell of 160 sites with one k-point away from Γ, Gaussian smearing of 0.01 eV and no symmetry, at 0 K and without vibrations, dispersion or spin–orbit coupling. The starts are the lowest form and the highest saddle of the lowest path for long-range travel that a search with elastic bands had found in r²SCAN, without strain and with an older build. r²SCAN relaxed the atoms to 0.005 eV/Å without strain, and to 0.01 at each strain of the series. The saddle, to twice those forces, came from a minimum-mode search that tested its curvature and order once but not its ends, and was mostly followed by relaxations across that mode and our own Newton steps along it. HSE06 and PBEsol each moved the atoms again, without strain. Each method has its own lattice and elastic constants, and its cutoff's middle is 570 eV in r²SCAN, 510 eV in HSE06 and 510 eV in PBEsol. Each relaxed cell was searched for lower electronic states. A strained one starts from the unstrained structure and magnetic order, so another form may come lower under strain. Dipoles come from the stress less the perfect supercell's, averaged over the defect's own symmetry. Charged formation energies have Kumagai and Oba's correction, with r²SCAN's static permittivity and its slope in the strain. Their dipoles take the band edge's own slope, in place of the program's estimated offset. A barrier is a plain difference of energies.", "known_error": "This kind missed its check against measurements. The main methods missed five measured migration volumes, all small, by 93% of their mean size on average. Only one was in a host with a gap, germanium, where r²SCAN has the right sign but over twice the size. No saddle's anisotropy was checked. A migration volume can depend on the supercell's size, mostly in oxides and Ge. In r²SCAN a larger supercell changed 13 of 77 migration volumes by over 10% and 0.5 Å³, with a median of 19% among those. Ten of them were among the 32 in oxides, and two among the five in Ge.", "definitions": "Strain and stress are positive in tension. The conventional cell's a lies along x and its b in the plane of x and y, and tensors are listed as xx, yy, zz, yz, xz and xy. The elastic dipole is minus the formation energy's slope in the strain, with the atoms' chemical potentials fixed. The relaxation volume is that energy's slope in the pressure, where 1 Å³ is 6.24 meV/GPa. It's the crystal's change of volume at a fixed number of sites. An atom's listed neighbours are only its nearest, and may leave out bonds that are over about a tenth longer. A charged defect's values depend on where its electrons go, and have the Fermi level tied to the valence band's top unless they name the conduction band. Where a strain splits either edge, dipoles and slopes take its mean. The barrier is the saddle's energy over the lowest form's, which needn't lie beside it, and leaves out the defect's formation. The migration dipole is the saddle's less the mean over the lowest form's orientations, and a positive migration volume means that pressure raises the barrier. Under biaxial strain the crystal is a film on the named plane with a free face, and under uniaxial stress a bar along the named direction with free sides, both by linear elasticity. Slopes are for the printed orientation under each equivalent plane or direction. The series takes at each sign the one that lowers the energy most, as if the defect could turn, and does so for the form and the saddle separately, so it gives the easiest copy of this hop, which needn't be enough for long-range travel. The barrier's slopes hold only while a strain splits the lowest form's orientations by less than kT.", "notes": ["Another saddle on the path lay within 0.15 eV of this one, and could become the highest under strain.", "This charge needn't be the stable one at a given Fermi level.", "At a biaxial strain of -2% in r²SCAN, the saddle may have changed its form, as an atom moved 0.54 Å.", "At a biaxial strain of -1% in r²SCAN, the saddle may have changed its form, as an atom moved 0.54 Å and its energy is 19 meV lower than the stresses account for."], "host_crystal": {"space_group": "Ia-3", "a_b_c_Å": {"r²SCAN": [9.834, 9.834, 9.834], "HSE06": [9.825, 9.825, 9.825], "PBEsol": [9.788, 9.788, 9.788]}, "volume_per_atom_Å3": {"r²SCAN": 11.89, "HSE06": 11.85, "PBEsol": 11.72}, "bulk_modulus_GPa": {"r²SCAN": 182, "HSE06": 182, "PBEsol": 179}, "elastic_constants_in_r²SCAN_GPa": {"C11": 288, "C12": 129, "C44": 93}, "band_gap_eV": {"r²SCAN": 4.44, "HSE06": 5.71, "PBEsol": 3.86}, "gap_under_pressure_meV_per_GPa": {"r²SCAN": 8.3, "HSE06": 8.1, "PBEsol": 6.1}}, "lowest_form": {"charge": 3, "net_spin_μB": 0, "structure_in_r²SCAN": {"point_group_within_0.1_Å": "3", "in_words": "One La lies between the sites, with 3 O at 2.25 Å, 6 O at 2.72 to 2.82 Å and 4 Sc at 2.98 to 3.10 Å. One Sc lies between the sites, with 3 O at 2.02 Å, 3 O at 2.23 Å and 3 Sc at 2.70 Å. A site of Sc, which in the perfect crystal has 6 neighbours at a mean 2.12 Å, is empty, with 3 O at 2.02 Å and 3 O at 2.51 Å from its middle. The host's other largest moves are O by 0.40 Å, O by 0.40 Å and O by 0.40 Å.", "nearest_atoms_Å": ["Sc 0.93 0.93 -0.93", "La -0.79 -0.79 0.79", "O -1.07 1.09 -1.17", "O 1.09 1.17 1.07", "O 1.17 -1.07 -1.08", "O 0.82 1.13 -3.15", "O 1.13 3.15 -0.82", "O 3.15 0.82 -1.13", "O -1.63 -1.78 -1.05", "O -1.78 1.05 1.63", "O 1.05 -1.63 1.78", "Sc 2.45 -0.29 -2.80", "Sc -0.29 2.80 -2.45", "Sc 2.80 2.45 0.29", "O -1.41 -3.52 1.09", "O -3.52 -1.09 1.41", "O -1.09 -1.41 3.52", "Sc -2.72 -0.07 3.10", "Sc -3.10 -2.72 0.07", "Sc -0.07 -3.10 2.72"]}, "Bader_charges_and_volumes_in_r²SCAN": "La +2.02 e and 17.0 Å³; Sc +1.98 e and 8.1 Å³; the perfect host's O -1.40 e and 14.1 Å³; the perfect host's Sc +2.10 e and 8.6 Å³", "elastic_dipole_eV": {"r²SCAN": [23.2, 23.2, 23.2, 0.8, 0.8, -0.8], "HSE06": [23.0, 23.0, 23.0, 0.7, 0.7, -0.7], "PBEsol": [22.2, 22.2, 22.2, 0.8, 0.8, -0.8]}, "relaxation_volume_Å3": {"r²SCAN": 20.4, "HSE06": 20.2, "PBEsol": 19.9}, "relaxation_volume_with_the_Fermi_level_at_the_conduction_band_Å3": {"r²SCAN": 24.3, "HSE06": 24.1, "PBEsol": 22.8}}, "saddle": {"charge": 3, "net_spin_μB": 0, "structure_in_r²SCAN": {"point_group_within_0.1_Å": "1", "in_words": "One La has 6 O at 2.26 to 2.44 Å, and lies on a site of Sc, which in the perfect crystal has 6 neighbours at a mean 2.12 Å. One Sc lies between the sites, with 4 O at 1.94 to 2.14 Å and 1 Sc at 2.75 Å. One Sc lies between the sites, with 5 O at 2.00 to 2.23 Å, 1 O at 2.40 Å and 3 Sc at 2.66 to 2.81 Å. A site of Sc, which in the perfect crystal has 6 neighbours at a mean 2.12 Å, is empty, with 6 O at 2.09 to 2.42 Å from its middle. The host's other largest moves are Sc by 0.42 Å, Sc by 0.36 Å, O by 0.33 Å and Sc by 0.31 Å.", "nearest_atoms_Å": ["Sc 0.36 -0.27 -1.65", "Sc -1.60 -0.61 0.46", "La 1.72 0.27 1.80", "O 0.99 1.43 -2.35", "O -1.48 -1.02 -1.64", "O -1.89 1.28 1.05", "O 0.39 -1.08 0.26", "O 0.83 1.88 0.45", "O -1.73 -0.89 2.55", "O -1.87 1.67 -1.78", "O 0.73 -0.83 -3.68", "O -3.77 -1.14 0.50", "O 3.29 1.45 2.91", "O 3.28 -1.01 0.75", "O 0.43 1.50 3.35", "O 0.81 -1.40 3.23", "O -1.80 -3.00 0.55", "Sc -3.51 0.42 2.00", "Sc 2.54 0.36 -3.19", "Sc -3.11 -2.38 -1.07"]}, "Bader_charges_and_volumes_in_r²SCAN": "La +2.09 e and 17.8 Å³; Sc +2.01 e and 9.3 Å³; Sc +2.01 e and 8.6 Å³", "elastic_dipole_eV": {"r²SCAN": [33.0, 33.4, 27.0, 3.2, 1.3, 1.4], "HSE06": [33.6, 33.8, 27.1, 3.2, 1.3, 1.4], "PBEsol": [31.4, 31.7, 25.8, 3.1, 1.2, 1.4]}, "relaxation_volume_Å3": {"r²SCAN": 27.4, "HSE06": 27.6, "PBEsol": 26.5}, "relaxation_volume_with_the_Fermi_level_at_the_conduction_band_Å3": {"r²SCAN": 31.3, "HSE06": 31.5, "PBEsol": 29.5}}, "hop": {"largest_moves_between_its_ends": "Sc by (1.1, -1.8, -1.0) Å and Sc by (1.0, 1.8, -1.1) Å", "barrier_eV": {"r²SCAN": 2.7, "HSE06": 2.7, "PBEsol": 2.5}, "migration_dipole_eV": {"r²SCAN": [9.8, 10.1, 3.8, 3.2, 1.3, 1.4], "HSE06": [10.5, 10.7, 4.1, 3.2, 1.3, 1.4], "PBEsol": [9.2, 9.5, 3.5, 3.1, 1.2, 1.4]}, "migration_volume_Å3": {"r²SCAN": 7.0, "HSE06": 7.4, "PBEsol": 6.6}, "slopes_of_the_barrier": {"meV_per_%_of_biaxial_strain": {"(0 0 1)": {"r²SCAN": -166, "HSE06": -177, "PBEsol": -154}, "(0 1 0)": {"r²SCAN": -45, "HSE06": -52, "PBEsol": -40}, "(1 0 0)": {"r²SCAN": -51, "HSE06": -56, "PBEsol": -46}}, "meV_per_%_of_strain_under_uniaxial_stress": {"[1 1 0]": {"r²SCAN": -80, "HSE06": -84, "PBEsol": -75}, "[1 -1 0]": {"r²SCAN": -46, "HSE06": -50, "PBEsol": -41}, "[1 0 -1]": {"r²SCAN": -1, "HSE06": -3, "PBEsol": -1}, "[1 0 1]": {"r²SCAN": -34, "HSE06": -36, "PBEsol": -30}, "[0 1 -1]": {"r²SCAN": 20, "HSE06": 18, "PBEsol": 21}, "[0 1 1]": {"r²SCAN": -59, "HSE06": -60, "PBEsol": -56}}}, "classical_rates_with_an_assumed_prefactor_of_1e13_per_s": {"at_400_°C": {"log10_of_hops_per_s": {"r²SCAN": -7.2, "HSE06": -7.2, "PBEsol": -5.7}, "factor_at_1_GPa_of_pressure": {"r²SCAN": 0.47, "HSE06": 0.45, "PBEsol": 0.49}, "range_of_the_methods_in_decades": 1.6}}}, "agreement_of_the_methods": "Each of the defect's volumes and slopes has 3 methods. Of the 13 that aren't close to zero, they agree on every sign, and their range is a median 11% of the largest size.", "series_in_r²SCAN": {"hydrostatic_pressure": {"volume_change_%": [-1.5, 0.0, 1.5], "pressure_GPa": [2.83, 0.0, -2.64], "lowest_form": {"mean_distance_from_La_to_its_3_nearest_O_Å": [2.245, 2.251, 2.257]}, "saddle": {"mean_distance_from_La_to_its_6_nearest_O_Å": [2.323, 2.333, 2.343]}, "barrier_eV": [2.817, 2.704, 2.58]}, "biaxial_strain_on_(0 0 1)_unless_another_is_named": {"strain_%": [-2.0, -1.0, 0.0, 1.0, 2.0], "stress_GPa": [-6.42, -3.11, 0.0, 2.92, 5.64], "volume_change_per_unit_strain": 1.1, "lowest_form": {"mean_distance_from_La_to_its_3_nearest_O_Å": [2.243, 2.247, 2.251, 2.256, 2.261]}, "saddle": {"plane": ["(0 1 0)", "(0 1 0)", null, "(0 0 1)", "(0 0 1)"], "mean_distance_from_La_to_its_6_nearest_O_Å": [2.324, 2.332, 2.333, 2.34, 2.347]}, "barrier_eV": [2.602, 2.676, 2.704, 2.528, 2.334]}, "uniaxial_stress_along_[1 1 0]_unless_another_is_named": {"strain_%": [-1.0, 0.0, 1.0], "stress_GPa": [-2.34, 0.0, 2.25], "volume_change_per_unit_strain": 0.42, "lowest_form": {"direction": ["[1 1 0]", null, "[1 -1 0]"], "mean_distance_from_La_to_its_3_nearest_O_Å": [2.25, 2.251, 2.254]}, "saddle": {"direction": ["[0 1 -1]", null, "[1 1 0]"], "mean_distance_from_La_to_its_6_nearest_O_Å": [2.333, 2.333, 2.336]}, "barrier_eV": [2.68, 2.704, 2.629]}}, "run_times": ["r²SCAN relaxation and search for lower states of the perfect supercell, in the DFT code (160 atoms): 311 s on 8 vCPUs (AMD EPYC).", "r²SCAN relaxation and search for lower states, in the DFT code (161 atoms): 472 s on 8 vCPUs (AMD EPYC 9755).", "r²SCAN relaxations and searches for lower states under strain of the perfect supercell, in the DFT code, 6 runs (160 atoms): 413 to 1,122 s each on 8 vCPUs (AMD EPYC).", "r²SCAN relaxations and searches for lower states under strain, in the DFT code (161 atoms): 3,222 s on 8 vCPUs (AMD EPYC 9755).", "r²SCAN saddle search and search for lower states, in the DFT code (161 atoms): 1,277 s on 8 vCPUs (AMD EPYC 9755).", "r²SCAN saddle searches and searches for lower states under strain, in the DFT code (161 atoms): 5,274 s on 8 vCPUs (AMD EPYC 9755).", "HSE06 relaxation and search for lower states of the perfect supercell, in the DFT code (160 atoms): 33 s on one H200.", "HSE06 relaxation and search for lower states, in the DFT code (161 atoms): 40 s on one H100.", "HSE06 saddle search and search for lower states, in the DFT code (161 atoms): 37 s on one H100.", "PBEsol relaxation and search for lower states of the perfect supercell, in the DFT code (160 atoms): 114 s on 8 vCPUs (AMD EPYC).", "PBEsol relaxation and search for lower states, in the DFT code (161 atoms): 182 s on 8 vCPUs (AMD EPYC 9755).", "PBEsol saddle search and search for lower states, in the DFT code (161 atoms): 215 s on 8 vCPUs (AMD EPYC 9755)."]}